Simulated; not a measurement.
{"formula": "Sc(NH3)Br3", "space_group": "P-1", "property": "Seebeck coefficient against doping and temperature", "of": {"carriers": "electrons"}, "method": {"name": "Boltzmann equation at a constant relaxation time, on r²SCAN's bands with spin–orbit coupling and without rVV10", "program": "The DFT code and BoltzTraP2 26.3.1", "known_error": "In our only tests with gaps over 1 eV in r²SCAN, on three oxides and TiCoSb, whose gaps reach 2.2 eV, it fell short of all 14 measured coefficients, typically by a third. Our checks add no k-points between the lines that a note describes, so a value can occasionally be off by several times what they show, above all where many bands cross near an edge, as in a supercell."}, "notes": ["Each mass is that of one parabolic band with as many electrons and the same conductivity or Seebeck coefficient.", "The values without an axis are for grains of all orientations side by side. In so low a symmetry the axes are the conductivity's principal ones, which are found anew at each doping and temperature.", "While one sign of carrier conducts, the coefficient depends on how the relaxation time changes with energy, and not on its length. The second set of values has scattering in proportion to the density of states, which in doped crystals missed measurements by more, nearly always falling short, and sometimes had the wrong sign.", "Doping only moves the Fermi level in the static crystal's bands, which is crude at 10²¹ per cm³. Phonon drag and polarons are left out, and whether the crystal can be so doped or so heated isn't calculated.", "The remaining notes are on the crystal's structure and ground state.", "The gap in r²SCAN+rVV10 is typically 20 to 30% too narrow, by our tests."], "caution": "Some of these results are doubtful; see the notes after them.", "structure": {"cell": {"a": 7.326, "b": 9.465, "c": 9.513, "alpha": 73.16, "beta": 77.44, "gamma": 79.06}, "sites": [["Sc", "2i", 0.0772, 0.1958, 0.4417], ["Sc", "2i", 0.4002, 0.3083, 0.0535], ["N", "2i", 0.2627, 0.2912, 0.5396], ["N", "2i", 0.3142, 0.794, 0.0412], ["H", "2i", 0.2057, 0.7702, 0.0044], ["H", "2i", 0.2331, 0.2671, 0.6535], ["H", "2i", 0.2498, 0.405, 0.5028], ["H", "2i", 0.2863, 0.7586, 0.1551], ["H", "2i", 0.3012, 0.9078, 0.0158], ["H", "2i", 0.4026, 0.254, 0.5135], ["Br", "2i", 0.0853, 0.4276, 0.2049], ["Br", "2i", 0.0973, 0.9586, 0.6728], ["Br", "2i", 0.2295, 0.6797, 0.4334], ["Br", "2i", 0.2245, 0.1845, 0.928], ["Br", "2i", 0.4051, 0.0799, 0.2937], ["Br", "2i", 0.4108, 0.5487, 0.8262]], "relaxed_in": "r²SCAN+rVV10", "starting_structure": "a measured one from the Crystallography Open Database"}, "values": {"net_doping_per_cm3": [1e+18, 1e+19, 1e+20, 1e+21], "seebeck_coefficient_microvolt_per_K": {"300 K": [-701, -503, -305, -113], "600 K": [-763, -565, -367, -169], "900 K": [-803, -605, -407, -210]}, "seebeck_coefficient_with_scattering_by_density_of_states_microvolt_per_K": {"300 K": [-647, -448, -252, -66], "600 K": [-732, -534, -336, -142], "900 K": [-785, -587, -389, -195]}, "seebeck_coefficient_by_axis_microvolt_per_K": {"best conducting": {"300 K": [-711, -513, -315, -122], "600 K": [-768, -570, -372, -173], "900 K": [-803, -605, -406, -208]}, "second": {"300 K": [-686, -488, -291, -100], "600 K": [-751, -552, -354, -157], "900 K": [-821, -623, -425, -235]}, "third": {"300 K": [-682, -484, -286, -90], "600 K": [-756, -558, -360, -163], "900 K": [-784, -586, -387, -186]}}, "conductivity_over_relaxation_time_1e18_per_ohm_m_s": {"300 K": [0.004, 0.039, 0.38, 2.8], "600 K": [0.0019, 0.019, 0.19, 1.6], "900 K": [0.0013, 0.013, 0.13, 1.1]}, "conductivity_over_relaxation_time_by_axis_1e18_per_ohm_m_s": {"best conducting": {"300 K": [0.0074, 0.074, 0.72, 5.6], "600 K": [0.0038, 0.038, 0.38, 3.2], "900 K": [0.0026, 0.026, 0.25, 2.3]}, "second": {"300 K": [0.0023, 0.023, 0.22, 1.5], "600 K": [0.001, 0.01, 0.099, 0.8], "900 K": [0.00067, 0.0066, 0.066, 0.59]}, "third": {"300 K": [0.0022, 0.021, 0.21, 1.4], "600 K": [0.00093, 0.0093, 0.091, 0.73], "900 K": [0.00059, 0.0058, 0.058, 0.5]}}, "fermi_level_above_the_conduction_band_bottom_eV": {"300 K": [-0.16, -0.1, -0.04, 0.03], "600 K": [-0.38, -0.26, -0.14, -0.02], "900 K": [-0.62, -0.44, -0.26, -0.07]}, "conductivity_mass_in_electron_masses": {"300 K": [7.1, 7.2, 7.4, 9.9], "600 K": [15, 15, 15, 18], "900 K": [22, 22, 22, 25]}, "seebeck_mass_in_electron_masses": {"300 K": [5.0, 5.0, 4.9, 4.2], "600 K": [4.0, 4.0, 4.0, 3.6], "900 K": [3.7, 3.7, 3.7, 3.5]}, "highest_power_factor_over_relaxation_time_1e10_W_per_m_K2_s": {"300 K": 4.9, "600 K": 4.7, "900 K": 4.9}, "doping_at_that_power_factor_per_cm3": {"300 K": 4e+20, "600 K": 7e+20, "900 K": 1e+21}, "seebeck_coefficient_at_that_power_factor_microvolt_per_K": {"300 K": -189, "600 K": -198, "900 K": -210}, "gap_of_these_bands_eV": 3.27}, "ground_state": {"method": "r²SCAN+rVV10", "program": "dft", "energy_above_hull_meV_per_atom": 0, "magnetic_order": "none"}, "notes_on_the_results": {"notes": ["The electrons are so heavy that they may hop rather than move in bands, which the calculation assumes.", "The bands have a gap of 3.27 eV, against a gap of 3.36 eV without spin–orbit coupling.", "Within 0.3 eV of their bottom, the conduction bands have minima at a point near k = (−0.15, 0.08, 0.1) (2 valleys), at the zone-boundary point k = (0.5, 0.5, 0.5) (one valley, 0.18 eV higher) and at a point near k = (0.05, −0.12, 0.19) (2 valleys, 0.26 eV higher). Here k is in the reciprocal axes of the conventional cell. Valleys with a barrier of under 15 meV between them count as one. Where two bands cross, the interpolation can make the crossing look like a valley.", "The sums count the calculated bands' states within 1.2 eV of the band edges, with BoltzTraP2's limit on the Fermi function's argument (fd._FD_XMAX) set to 60. For the second set, our script finds the mean squared velocity at each energy in bins of 0.005 meV, on up to eight randomly shifted k-meshes.", "BoltzTraP2 interpolated the bands from 788 k-points that symmetry leaves distinct, and misses further points near the edges by about 1 meV. The crystal's lattice planes lie up to 9.0 Å apart, so each k-point near a band edge was put on a line of 16 across the zone, at right angles to those planes. As a check, the sums were repeated with lines of half as many, and with a Fourier series that is smoother from one line to the next, each time with other random shifts. That changes the given tables of Seebeck coefficients and conductivities by 2% or less, with a coefficient's size taken as at least 86 μV/K and at most 500.", "The highest power factor is sought among the dopings of 10¹⁷ to 10²¹ per cm³ that give the coefficient the carriers' own sign, and leave the Fermi level within 0.5 eV of the gap. At 900 K it is still rising at one of those limits."]}, "run_times": {"this_property": ["r²SCAN single point, 2 runs (32 atoms): 6 s (18 k-points) and 16 s (64 k-points) on 16 vCPUs (AMD EPYC).", "r²SCAN single point with band energies, 3 runs (32 atoms, 18 k-points): from 9 s (bands at 22 k-points) to 18 s (bands at 77 k-points) on 16 vCPUs (AMD EPYC), summing to 39 s.", "r²SCAN+SOC single point with band energies, 3 runs (32 atoms, 18 k-points): from 22 s (bands at 20 k-points) to 45 s (bands at 103 k-points) on 16 vCPUs, summing to 1.7 min.", "r²SCAN+SOC single point with band energies, 3 runs (32 atoms, 18 k-points): from 3.1 min (bands at 223 k-points) to 19 min (bands at 222 k-points) on 16 vCPUs (Intel Xeon), summing to 26 min.", "BoltzTraP2, band interpolation and Boltzmann transport, 3 runs (32 atoms, 27 bands): from 21 s (396 irreducible k-points) to 25 s (788 irreducible k-points) on 4 vCPUs (AMD EPYC), summing to 71 s.", "BoltzTraP2, band interpolation and search for valleys (32 atoms, 27 bands, 127 irreducible k-points): 3 s on 4 vCPUs (AMD EPYC).", "Together these used 7.8 vCPU-hours."]}}